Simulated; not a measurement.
{"material": "amorphous Al₇₈Hf₁₁Ti₁₁ oxide", "family": "amorphous high-κ oxides", "design": {"base": "Al", "second": "Hf", "second_percent": 11, "third": "Ti", "third_percent": 11, "fourth": null, "fourth_percent": 0, "nitrogen": 0}, "nominal_atomic_percent": {"Al": 29.89, "Hf": 4.21, "O": 61.69, "Ti": 4.21}, "method": "One cell of this glass, which learned potentials quenched from the melt and DFT then relaxed. One cell's values scatter about the glass's. Springs kept the hot anions from pairing. So fast a quench leaves more disorder than a real glass has, and the composition may really crystallise or unmix. VASP then calculated the cells in r²SCAN+rVV10 at one k-point, without spin. A cell counts as relaxed if no force is over 0.15 eV/Å. A learned potential proposes how the ions follow a strain or a field, and directions in which it slides are pinned. That can leave one cell's modulus a fifth too high. The moduli are Voigt's averages, an upper bound. Neighbours are counted within 1.32 times the cation's usual distance to its three nearest anions, and their means are over the cations. The mean bond length averages each kind of bond's median. The formation energy is from the elements' crystals and molecules, whose runs had their own cutoff and k-meshes, with no correction. The electrons' responses are plain r²SCAN's. The spectrum is of independent electrons on a finer mesh, with the empty bands raised by HSE06's shift. Tauc's line is fitted where α is 30,000 to 100,000 per cm, and no gap is given where it ends well below the cells' lowest transitions. The index is at 633 nm, from ε∞ in a finite field, with that spectrum's dispersion.", "check_against_measurements": {"summary": "Against measurements on dense films and bulk glasses of oxides and oxynitrides, this method's mean error, and its root-mean-square error in a change, were: density 1% low and 5% (45 cases); Young's modulus 18% low and 21% (29 cases); index 1% high and 3% (34 cases); dielectric constant κ 3% low and 37% (76 cases); Tauc gap 13% low and 23% (31 cases, and 1 with no value). Over amorphous materials of all sorts, they were 1% high and 2% for 50 bond lengths, and 1% high and 13% for 53 coordination numbers. No formation energy or thermal conductivity was compared.", "properties": {"density": {"bar": "met", "least_change_taken_as_resolved": "12%"}, "Young's modulus": {"bar": "missed, with an error in a change of 21% (23% among films), against a bar of 11% and 64% for predicting no change", "least_change_taken_as_resolved": "26%"}, "refractive index": {"bar": "missed, with an error in a change of 4.1% among films, against a bar of 3.5% and 19% for predicting no change", "least_change_taken_as_resolved": "7%"}, "dielectric constant κ": {"bar": "missed, with an error in a change of 37% (45% among films), against a bar of 15% and 90% for predicting no change", "least_change_taken_as_resolved": "57%"}, "Tauc gap": {"bar": "missed, with an error in a change of 23%, against a bar of 9% and 39% for predicting no change", "least_change_taken_as_resolved": "26%"}, "mean bond length": {"bar": "missed, with an error in a change of 2.7% among films, against a bar of 2% and 22% for predicting no change", "least_change_taken_as_resolved": "4%"}, "mean coordination number": {"bar": "missed, with an error in a change of 13% (15% among films), against a bar of 10% and 69% for predicting no change", "least_change_taken_as_resolved": "17%"}}}, "atoms_in_the_cell": {"Al": 30, "Hf": 5, "O": 63, "Ti": 4}, "density_g_per_cm3": 4.262, "youngs_modulus_gpa": 153.392, "mean_coordination": 4.923, "mean_bond_length_angstrom": 1.879, "formation_energy_ev_per_atom": -3.301, "static_dielectric_constant": 10.256, "refractive_index": 1.816, "tauc_gap_ev": 4.671, "bulk_modulus_gpa": 112.465, "shear_modulus_gpa": 60.264, "electronic_dielectric_constant": 3.222, "hse06_gap_between_levels_at_gamma_ev": 3.972, "failures": [], "structure_from_the_learned_potential": {"cubic_cell_side_angstrom": 10.42, "positions_angstrom": {"Al": [[6.182, 2.859, 5.206], [0.305, 5.259, 2.332], [3.516, 4.451, 4.802], [10.36, 6.784, 4.926], [5.397, 9.442, 9.199], [3.94, 7.407, 5.634], [8.243, 3.213, 3.044], [3.946, 5.373, 0.871], [9.2, 8.415, 2.73], [9.878, 1.053, 4.881], [5.727, 2.837, 7.944], [2.634, 3.496, 8.144], [1.612, 7.784, 1.924], [8.196, 4.7, 8.927], [6.176, 6.41, 10.021], [8.71, 4.556, 5.865], [7.06, 8.987, 1.254], [2.625, 9.36, 9.351], [6.962, 3.327, 0.484], [8.647, 0.836, 1.81], [1.214, 0.064, 1.541], [5.132, 2.829, 2.525], [3.974, 1.587, 0.377], [9.147, 8.102, 7.655], [7.197, 0.15, 6.605], [2.329, 2.644, 2.371], [1.144, 3.704, 5.409], [1.296, 8.992, 6.621], [8.251, 0.201, 9.265], [6.37, 5.693, 6.884]], "Hf": [[0.078, 1.078, 7.619], [0.177, 2.597, 0.03], [6.969, 7.893, 5.125], [4.545, 7.434, 2.815], [0.44, 6.067, 9.564]], "O": [[6.878, 5.917, 8.489], [2.842, 8.747, 3.0], [8.843, 0.773, 6.313], [10.357, 5.019, 5.328], [1.213, 2.492, 8.578], [7.786, 6.048, 5.888], [9.177, 1.672, 3.409], [0.862, 3.689, 1.697], [0.896, 6.568, 3.438], [8.119, 7.493, 1.597], [6.693, 10.386, 8.379], [3.132, 6.348, 6.839], [8.86, 4.086, 7.458], [9.78, 4.376, 9.889], [3.907, 1.498, 2.29], [5.501, 6.227, 1.376], [4.965, 8.468, 4.513], [6.19, 1.7, 6.583], [5.557, 2.341, 0.737], [7.818, 3.49, 4.785], [0.335, 2.268, 5.854], [6.296, 8.228, 10.161], [3.683, 3.896, 1.714], [6.463, 6.618, 3.541], [5.711, 4.105, 6.632], [7.397, 5.156, 0.28], [7.777, 8.695, 6.783], [2.643, 8.624, 5.647], [7.634, 0.048, 0.44], [9.511, 9.642, 8.473], [4.509, 5.746, 9.633], [4.107, 0.074, 9.864], [2.11, 3.687, 3.936], [1.542, 0.961, 3.098], [1.649, 10.11, 7.973], [3.775, 6.148, 4.326], [6.258, 1.661, 3.571], [9.008, 4.902, 2.751], [2.132, 5.011, 9.008], [6.659, 3.945, 2.353], [5.518, 7.11, 6.411], [5.544, 9.217, 2.193], [6.718, 9.996, 4.989], [1.961, 9.215, 0.56], [0.466, 6.529, 1.045], [4.114, 2.744, 8.72], [6.981, 3.254, 9.125], [2.624, 3.883, 6.376], [8.119, 9.768, 2.653], [1.701, 7.619, 8.939], [0.357, 9.022, 2.409], [10.18, 0.782, 0.922], [8.414, 2.575, 1.25], [0.1, 7.702, 6.494], [3.033, 6.719, 1.513], [8.972, 7.685, 4.287], [9.259, 1.648, 9.072], [2.109, 1.725, 0.619], [0.685, 10.2, 5.391], [4.829, 3.496, 4.242], [9.25, 6.76, 8.745], [3.876, 0.452, 4.699], [4.052, 8.422, 8.586]], "Ti": [[7.361, 5.795, 2.192], [3.239, 6.653, 8.515], [5.401, 0.015, 3.736], [2.379, 10.05, 4.222]]}}, "structure_relaxed_by_dft": {"cubic_cell_side_angstrom": 10.417, "positions_angstrom": {"Al": [[6.182, 2.851, 5.202], [0.306, 5.268, 2.335], [3.519, 4.449, 4.813], [10.358, 6.785, 4.926], [5.395, 9.444, 9.195], [3.931, 7.402, 5.632], [8.251, 3.212, 3.045], [3.939, 5.372, 0.857], [9.202, 8.407, 2.725], [9.872, 1.048, 4.883], [5.723, 2.826, 7.942], [2.635, 3.494, 8.152], [1.615, 7.788, 1.92], [8.201, 4.693, 8.926], [6.181, 6.411, 10.011], [8.711, 4.551, 5.864], [7.064, 8.988, 1.249], [2.624, 9.351, 9.348], [6.961, 3.322, 0.484], [8.648, 0.836, 1.811], [1.22, 0.068, 1.535], [5.128, 2.833, 2.526], [3.972, 1.589, 0.374], [9.135, 8.106, 7.649], [7.192, 0.143, 6.595], [2.33, 2.648, 2.373], [1.142, 3.704, 5.41], [1.294, 8.99, 6.624], [8.249, 0.21, 9.261], [6.366, 5.685, 6.883]], "Hf": [[0.077, 1.084, 7.617], [0.179, 2.596, 0.034], [6.959, 7.89, 5.118], [4.539, 7.431, 2.809], [0.435, 6.07, 9.565]], "O": [[6.884, 5.913, 8.483], [2.843, 8.748, 3.007], [8.837, 0.771, 6.313], [10.355, 5.022, 5.328], [1.215, 2.494, 8.582], [7.776, 6.039, 5.878], [9.178, 1.669, 3.408], [0.865, 3.697, 1.701], [0.902, 6.574, 3.442], [8.12, 7.489, 1.588], [6.691, 10.386, 8.376], [3.105, 6.346, 6.83], [8.862, 4.076, 7.455], [9.776, 4.378, 9.89], [3.907, 1.501, 2.29], [5.501, 6.219, 1.371], [4.959, 8.46, 4.513], [6.183, 1.692, 6.576], [5.554, 2.342, 0.742], [7.818, 3.484, 4.784], [0.331, 2.269, 5.849], [6.294, 8.228, 10.156], [3.688, 3.902, 1.721], [6.454, 6.619, 3.531], [5.705, 4.097, 6.633], [7.394, 5.15, 0.279], [7.757, 8.691, 6.781], [2.642, 8.623, 5.65], [7.631, 0.056, 0.438], [9.502, 9.643, 8.466], [4.513, 5.753, 9.622], [4.106, 0.071, 9.865], [2.117, 3.679, 3.942], [1.548, 0.958, 3.095], [1.652, 10.108, 7.972], [3.778, 6.142, 4.322], [6.259, 1.661, 3.569], [9.007, 4.902, 2.75], [2.132, 5.008, 9.019], [6.663, 3.94, 2.356], [5.508, 7.095, 6.404], [5.553, 9.201, 2.194], [6.71, 9.994, 4.978], [1.968, 9.209, 0.564], [0.468, 6.538, 1.05], [4.115, 2.739, 8.728], [6.979, 3.246, 9.121], [2.622, 3.876, 6.383], [8.122, 9.761, 2.646], [1.701, 7.618, 8.942], [0.363, 9.025, 2.416], [10.178, 0.778, 0.925], [8.416, 2.576, 1.25], [0.089, 7.709, 6.487], [3.036, 6.726, 1.498], [8.964, 7.676, 4.281], [9.258, 1.653, 9.074], [2.111, 1.733, 0.623], [0.684, 10.196, 5.393], [4.829, 3.491, 4.245], [9.249, 6.765, 8.74], [3.869, 0.447, 4.694], [4.051, 8.419, 8.577]], "Ti": [[7.357, 5.793, 2.188], [3.237, 6.655, 8.509], [5.391, 0.016, 3.726], [2.366, 10.049, 4.223]]}}, "run_times": ["melt and quench on the learned potential PET-MAD-S 1.6 (with VASP's single points, to correct its pressure), 6 runs (99 to 102 atoms): 4,633 to 5,154 s each on 4 vCPUs (AMD EPYC, Intel Xeon).", "r²SCAN+rVV10 relaxation in VASP, 6 runs (99 to 102 atoms): 173 to 765 s each on 16 vCPUs (AMD EPYC, Intel Xeon).", "r²SCAN response to a field in VASP, 4 runs (99 to 102 atoms): 900 to 1,780 s each on 16 vCPUs (AMD EPYC).", "r²SCAN+rVV10 force constants in VASP, 4 runs (99 to 102 atoms): 479 to 1,392 s each on 16 vCPUs (AMD EPYC).", "r²SCAN+rVV10 elastic constants in VASP, 6 runs (99 to 102 atoms): 659 to 1,935 s each on 16 vCPUs (AMD EPYC, Intel Xeon).", "HSE06 levels in VASP, 4 runs (99 to 102 atoms): 135 to 185 s each on 16 vCPUs (AMD EPYC).", "r²SCAN optical spectrum in VASP, 4 runs (99 to 102 atoms): 279 to 729 s each on 16 vCPUs (AMD EPYC, Intel Xeon)."]}